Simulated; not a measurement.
{"formula": "EuMg2OsH8", "space_group": "P-3m1", "property": "refractive index and optical absorption", "method": {"name": "r²SCAN by independent particles, moved to HSE06's gap, without excitons, local fields, phonons or spin–orbit coupling", "program": "dft", "known_error": "In our test on PbTe, whose gap spin–orbit coupling nearly closes, this method falsely made it a solar cell of 28% efficiency."}, "notes": ["Spin–orbit coupling, which is left out, may change the gap and this spectrum.", "The onsets share the error of HSE06's gap. In our tests on three rock-salt chalcogenides of divalent europium, HSE06's gap was 1 to 1.5 eV narrower than the measured one, and we have no test on its other compounds.", "The remaining notes are on the crystal's structure and ground state.", "r²SCAN can make the volume of a compound of divalent Eu 5% too small.", "r²SCAN puts europium's filled 4f states too high, so the real gap may be much wider than r²SCAN's.", "With spin–orbit coupling a gap in r²SCAN is usually too narrow, so it needn't be nearer the real one than the gap without.", "r²SCAN can choose the wrong magnetic order, or give one to a crystal that really has none."], "caution": "Some of these results are doubtful; see the notes after them.", "structure": {"cell": {"a": 4.608, "c": 6.58}, "sites": [["Eu", "1a", 0, 0, 0], ["Mg", "2d", "1/3", "2/3", 0.3689], ["Os", "1b", 0, 0, 0.5], ["H", "2d", "1/3", "2/3", 0.0779], ["H", "6i", 0.1678, 0.8322, 0.6574]], "relaxed_in": "r²SCAN", "starting_structure": "a calculated one from the Alexandria database"}, "values": {"refractive_index_at_long_wavelengths": 2.1, "electronic_permittivity": 4.39, "refractive_index_at_589_nm": 2.22, "refractive_index_at_589_nm_by_polarisation": {"across c": 2.23, "along c": 2.18}, "birefringence_at_long_wavelengths": 0.023, "birefringence_at_589_nm": 0.052, "abbe_number": null, "onset_of_direct_absorption_at_1_per_μm_eV": 2.48, "onset_above_band_gap_eV": 0.37, "onset_of_direct_absorption_at_10_per_μm_eV": 3.0, "direct_absorption_at_589_nm_per_μm": 0, "efficiency_of_an_ideal_solar_cell_0.5_μm_thick_by_direct_absorption_percent": 10.6}, "ground_state": {"method": "r²SCAN", "program": "dft", "energy_above_hull_meV_per_atom": 0, "magnetic_order": "ferromagnetic"}, "notes_on_the_results": {"notes": ["Spin–orbit coupling takes much of r²SCAN's gap, so this spectrum, which lacks it, may be far from the real one.", "Every transition is moved up by 1.90 eV, which makes the least direct gap 2.47 eV, as in HSE06. The band gap in HSE06 is 2.11 eV, and without phonons nothing is absorbed between the two.", "The transition across r²SCAN's least direct gap, at M, is weak: its Kane energy 2|p|²/m is 0.11 eV, as a mean over polarisations (0.14 across c and 0.05 along c). That is summed over the 4 transitions within about 0.03 eV of the lowest. No transition at that point up to 3.0 eV higher has a mean Kane energy of 1 eV.", "The polarisations' onsets lie close together: their spread, from where one reaches 1 per μm to where all do, is 0.03 eV.", "Up to 9 eV, the mean ε₂, smoothed by 0.1 eV, has a peak of 1.7 at 3.3 eV.", "The mean index rises by 0.2328 from 656 to 486 nm, for an Abbe number of 5.2, which doesn't count, since the crystal absorbs at or near those wavelengths.", "Sunlight (AM1.5G) offers 12.2 mA/cm² above the band gap of 2.11 eV, of which a film 500 nm thick on a mirror, with no reflection at its front, absorbs 6.4 by direct transitions. With only the radiative loss of a perfect absorber with that gap, a film's efficiency would be 10.6%. With so indirect a gap a real film also absorbs with a phonon's help, as silicon does, and could be far more efficient. That is as uncertain as the absorption near the edge.", "The shift exceeds the gap that it corrects, so the strength of the absorption near the edge is uncertain. Where that absorption is strong, the index is uncertain too, even at long wavelengths. In a magnet one shift for all transitions is crude, and those within an ion's own shell, which colour many such crystals, are missing. If p, d or f levels of Os form a band edge, spin–orbit coupling mixes them, which can brighten a weak or forbidden transition, though not one that parity forbids. r²SCAN misplaces the f levels of Eu, so the transitions from or to them are unreliable."]}, "run_times": {"this_property": ["HSE06 single point (12 atoms, 72 k-points, spin-polarised): 11 s on 16 vCPUs (Intel Xeon).", "r²SCAN single point with independent-particle optics (12 atoms, 384 k-points, 81 bands, k·p interpolation between the k-points, spin-polarised): 41 s on 4 vCPUs (AMD EPYC).", "r²SCAN single point with independent-particle optics (12 atoms, 384 k-points, 1 k-point for the optics, 33 empty bands, spin-polarised): 25 s on 4 vCPUs (AMD EPYC).", "Together these used 7.3 vCPU-minutes."]}}